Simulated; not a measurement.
{"material": "amorphous Hf₆₇Ti₃₃ oxide", "family": "amorphous high-κ oxides", "design": {"base": "Hf", "second": "Ti", "second_percent": 33, "third": null, "third_percent": 0, "fourth": null, "fourth_percent": 0, "nitrogen": 0}, "nominal_atomic_percent": {"Hf": 22.33, "O": 66.67, "Ti": 11.0}, "method": "One cell of this glass, which learned potentials quenched from the melt and DFT then relaxed. One cell's values scatter about the glass's. Springs kept the hot anions from pairing. So fast a quench leaves more disorder than a real glass has, and the composition may really crystallise or unmix. VASP then calculated the cells in r²SCAN+rVV10 at one k-point, without spin. A cell counts as relaxed if no force is over 0.15 eV/Å. A learned potential proposes how the ions follow a strain or a field, and directions in which it slides are pinned. That can leave one cell's modulus a fifth too high. The moduli are Voigt's averages, an upper bound. Neighbours are counted within 1.32 times the cation's usual distance to its three nearest anions, and their means are over the cations. The mean bond length averages each kind of bond's median. The formation energy is from the elements' crystals and molecules, whose runs had their own cutoff and k-meshes, with no correction. The electrons' responses are plain r²SCAN's. The spectrum is of independent electrons on a finer mesh, with the empty bands raised by HSE06's shift. Tauc's line is fitted where α is 30,000 to 200,000 per cm, and no gap is given where it ends well below the cells' lowest transitions. The index is at 633 nm, from ε∞ in a finite field, with that spectrum's dispersion.", "check_against_measurements": {"summary": "Against measurements on dense films and bulk glasses of oxides and oxynitrides, this method's mean error, and its root-mean-square error in a change, were: density 1% low and 5% (45 cases); Young's modulus 18% low and 21% (29 cases); index 1% high and 3% (34 cases); dielectric constant κ 3% low and 37% (76 cases); Tauc gap 13% low and 23% (31 cases, and 1 with no value). Over amorphous materials of all sorts, they were 1% high and 2% for 50 bond lengths, and 1% high and 13% for 53 coordination numbers. No formation energy or thermal conductivity was compared.", "properties": {"density": {"bar": "met", "least_change_taken_as_resolved": "12%"}, "Young's modulus": {"bar": "missed, with an error in a change of 21% (23% among films), against a bar of 11% and 64% for predicting no change", "least_change_taken_as_resolved": "26%"}, "refractive index": {"bar": "missed, with an error in a change of 4.1% among films, against a bar of 3.5% and 19% for predicting no change", "least_change_taken_as_resolved": "7%"}, "dielectric constant κ": {"bar": "missed, with an error in a change of 37% (45% among films), against a bar of 15% and 90% for predicting no change", "least_change_taken_as_resolved": "57%"}, "Tauc gap": {"bar": "missed, with an error in a change of 23%, against a bar of 9% and 39% for predicting no change", "least_change_taken_as_resolved": "26%"}, "mean bond length": {"bar": "missed, with an error in a change of 2.7% among films, against a bar of 2% and 22% for predicting no change", "least_change_taken_as_resolved": "4%"}, "mean coordination number": {"bar": "missed, with an error in a change of 13% (15% among films), against a bar of 10% and 69% for predicting no change", "least_change_taken_as_resolved": "17%"}}}, "atoms_in_the_cell": {"Hf": 22, "O": 66, "Ti": 11}, "density_g_per_cm3": 7.913, "youngs_modulus_gpa": 158.625, "mean_coordination": 6.273, "mean_bond_length_angstrom": 2.064, "formation_energy_ev_per_atom": -3.601, "static_dielectric_constant": 25.064, "refractive_index": 2.208, "tauc_gap_ev": 4.508, "bulk_modulus_gpa": 120.833, "shear_modulus_gpa": 61.905, "electronic_dielectric_constant": 4.683, "hse06_gap_between_levels_at_gamma_ev": 4.094, "failures": [], "structure_from_the_learned_potential": {"cubic_cell_side_angstrom": 10.537, "positions_angstrom": {"Hf": [[5.5, 0.973, 1.646], [10.202, 8.58, 9.471], [2.646, 10.377, 0.029], [10.475, 5.295, 7.758], [2.909, 10.376, 5.542], [7.972, 4.23, 5.834], [0.842, 7.629, 4.876], [5.947, 9.441, 8.891], [4.665, 8.712, 3.113], [8.653, 8.03, 6.735], [6.637, 4.16, 2.536], [9.849, 1.306, 4.838], [10.196, 4.398, 3.778], [5.185, 7.511, 6.008], [4.338, 6.892, 0.4], [2.622, 7.898, 8.125], [2.457, 2.264, 2.773], [3.184, 5.44, 3.185], [7.574, 7.424, 0.625], [8.131, 0.762, 10.208], [5.046, 2.623, 5.031], [0.488, 0.633, 7.897]], "O": [[8.092, 9.051, 9.909], [0.379, 2.667, 7.959], [3.87, 5.289, 9.891], [9.136, 1.208, 6.847], [7.972, 0.356, 4.812], [7.47, 6.147, 2.297], [0.684, 2.61, 3.698], [9.663, 7.211, 0.444], [4.578, 8.656, 7.589], [0.242, 7.761, 2.833], [9.346, 8.262, 4.83], [7.839, 0.961, 1.727], [6.227, 10.43, 0.163], [9.931, 0.017, 3.22], [1.952, 4.645, 7.975], [5.786, 4.714, 8.285], [8.766, 2.986, 4.462], [6.949, 0.813, 8.505], [0.15, 5.199, 1.888], [8.714, 5.69, 4.469], [1.053, 7.009, 8.999], [6.128, 7.33, 9.6], [4.5, 9.212, 5.065], [8.982, 6.951, 8.45], [2.132, 8.511, 6.251], [3.605, 3.016, 9.223], [0.176, 4.45, 9.868], [1.615, 9.586, 8.793], [6.835, 2.543, 6.22], [6.067, 10.154, 3.089], [3.928, 9.914, 1.676], [7.763, 5.412, 10.387], [2.613, 3.946, 1.598], [1.647, 1.44, 9.756], [4.148, 6.866, 4.172], [8.202, 8.617, 2.28], [5.666, 7.783, 1.598], [3.806, 6.326, 7.068], [3.523, 3.687, 4.035], [1.06, 8.958, 0.712], [7.06, 9.317, 7.038], [4.978, 0.9, 6.386], [2.553, 0.997, 7.251], [6.963, 6.593, 6.757], [0.838, 0.386, 5.729], [9.936, 0.182, 9.654], [3.543, 8.391, 9.948], [2.674, 6.805, 1.63], [5.903, 3.027, 0.8], [3.505, 1.204, 4.163], [6.569, 7.805, 4.427], [8.46, 4.547, 7.811], [0.021, 6.834, 6.482], [1.385, 5.768, 4.187], [5.902, 2.307, 3.212], [8.625, 3.841, 2.143], [6.25, 4.428, 4.556], [4.135, 3.311, 6.762], [3.723, 1.819, 1.089], [10.166, 4.329, 5.952], [8.685, 2.697, 10.226], [4.877, 5.13, 1.801], [2.044, 9.257, 3.826], [9.91, 9.305, 7.556], [4.265, 0.276, 9.185], [1.598, 0.659, 1.813]], "Ti": [[0.688, 6.833, 1.35], [7.941, 10.282, 3.038], [8.054, 7.249, 3.66], [0.839, 9.678, 2.474], [7.375, 0.803, 6.664], [9.144, 4.235, 0.394], [4.102, 1.59, 7.889], [4.188, 3.658, 0.485], [1.463, 3.211, 9.225], [7.184, 5.721, 8.538], [3.869, 4.68, 7.967]]}}, "structure_relaxed_by_dft": {"cubic_cell_side_angstrom": 10.495, "positions_angstrom": {"Hf": [[5.435, 0.968, 1.632], [10.102, 8.541, 9.397], [2.583, 10.341, 10.478], [10.425, 5.244, 7.726], [2.978, 10.343, 5.571], [7.937, 4.203, 5.827], [0.907, 7.587, 4.846], [5.873, 9.377, 8.875], [4.403, 8.691, 3.045], [8.581, 7.942, 6.635], [6.618, 4.149, 2.512], [9.823, 1.281, 4.793], [10.169, 4.368, 3.763], [5.232, 7.545, 5.99], [4.322, 6.878, 0.38], [2.577, 7.836, 8.076], [2.446, 2.267, 2.761], [3.214, 5.432, 3.192], [7.504, 7.4, 0.665], [8.068, 0.749, 10.165], [5.029, 2.601, 4.991], [0.452, 0.636, 7.834]], "O": [[8.024, 9.008, 9.889], [0.356, 2.692, 7.892], [3.753, 5.29, 9.86], [9.099, 1.208, 6.799], [7.915, 0.318, 4.81], [7.417, 6.146, 2.35], [0.681, 2.584, 3.692], [9.588, 7.186, 0.459], [4.483, 8.702, 7.523], [0.279, 7.711, 2.791], [9.46, 8.267, 4.818], [7.765, 0.958, 1.723], [6.171, 10.394, 0.149], [9.877, 0.006, 3.183], [1.944, 4.655, 7.916], [5.741, 4.622, 8.394], [8.73, 2.958, 4.448], [6.908, 0.773, 8.459], [0.176, 5.193, 1.866], [8.735, 5.685, 4.486], [1.054, 6.987, 9.109], [6.077, 7.282, 9.575], [4.556, 9.189, 4.985], [8.944, 6.898, 8.382], [2.173, 8.491, 6.193], [3.559, 3.009, 9.174], [0.194, 4.443, 9.833], [1.568, 9.543, 8.698], [6.8, 2.508, 6.207], [5.969, 10.039, 3.027], [3.863, 9.938, 1.576], [7.729, 5.384, 10.403], [2.601, 3.992, 1.627], [1.589, 1.446, 9.706], [4.249, 6.83, 4.187], [8.184, 8.601, 2.255], [5.596, 7.785, 1.632], [3.848, 6.33, 7.073], [3.531, 3.664, 4.016], [1.019, 8.957, 0.679], [6.972, 9.191, 7.039], [4.918, 0.878, 6.338], [2.536, 1.037, 7.238], [6.911, 6.435, 6.775], [0.869, 0.373, 5.681], [9.866, 0.182, 9.583], [3.53, 8.377, 9.868], [2.751, 6.914, 1.723], [5.876, 3.018, 0.78], [3.498, 1.177, 4.12], [6.872, 7.819, 4.68], [8.424, 4.462, 7.818], [0.142, 6.801, 6.493], [1.417, 5.717, 4.164], [5.901, 2.278, 3.189], [8.619, 3.852, 2.162], [6.243, 4.391, 4.526], [4.147, 3.323, 6.721], [3.675, 1.867, 1.076], [10.114, 4.304, 5.932], [8.642, 2.685, 10.206], [4.874, 5.123, 1.766], [2.164, 9.18, 3.735], [9.8, 9.251, 7.485], [4.22, 0.309, 9.161], [1.566, 0.674, 1.796]], "Ti": [[0.695, 6.808, 1.26], [7.818, 10.231, 3.031], [8.158, 7.244, 3.65], [0.828, 9.64, 2.446], [7.338, 0.775, 6.628], [9.126, 4.214, 0.408], [4.091, 1.607, 7.869], [4.159, 3.668, 0.476], [1.447, 3.201, 9.165], [7.154, 5.634, 8.54], [3.861, 4.678, 7.933]]}}, "run_times": ["melt and quench on the learned potential PET-MAD-S 1.6 (with VASP's single points, to correct its pressure), 6 runs (99 to 102 atoms): 4,919 to 9,639 s each on 4 vCPUs (AMD EPYC, Intel Xeon).", "r²SCAN+rVV10 relaxation in VASP, 6 runs (99 to 102 atoms): 336 to 1,054 s each on 16 vCPUs (AMD EPYC, Intel Xeon).", "r²SCAN response to a field in VASP, 4 runs (99 to 102 atoms): 1,313 to 2,227 s each on 16 vCPUs (AMD EPYC, Intel Xeon).", "r²SCAN+rVV10 force constants in VASP, 4 runs (99 to 102 atoms): 646 to 1,865 s each on 16 vCPUs (AMD EPYC, Intel Xeon).", "r²SCAN+rVV10 elastic constants in VASP, with no result: 1,605 s on 16 vCPUs (AMD EPYC).", "HSE06 levels in VASP, 4 runs (99 to 102 atoms): 171 to 482 s each on 16 vCPUs (AMD EPYC, Intel Xeon).", "r²SCAN optical spectrum in VASP, 4 runs (99 to 102 atoms): 770 to 988 s each on 16 vCPUs (AMD EPYC).", "r²SCAN+rVV10 elastic constants in VASP, 5 runs (99 to 102 atoms): 1,239 to 2,542 s each on 16 vCPUs (Intel Xeon)."]}